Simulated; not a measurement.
{"formula": "CdSb2", "space_group": "Pna2_1", "property": "large polarons", "method": {"name": "r²SCAN+rVV10, by Fröhlich's model and Feynman's solution of it, from the band masses, the Born charges and the vibrations at Γ, with the response to a field in r²SCAN", "program": "dft", "known_error": "In our tests on six simple semiconductors and halides, the electrons' coupling lay within 20% of the value that follows from measurements in five (listed by Devreese, arXiv:cond-mat/0004497) and was half of it in CuCl (whose measured phonon we took from memory), and holes, edges of d or f bands and compounds of Pb, Bi or Po weren't tested."}, "notes": ["Spin–orbit coupling is left out. Where an edge is made of the levels of Sb, other than s levels, it can change that carrier's mass severalfold, and the other values change with the mass.", "Masses are in electron masses, at the polar phonons' energy from each band edge, and α is the Fröhlich coupling. The model leaves out short-range forces, which can trap a carrier whatever its α.", "Here k is in the reciprocal vectors of the cell that is given.", "The remaining notes are on the crystal's structure and ground state.", "Without spin–orbit coupling, a narrow gap in r²SCAN+rVV10 of a compound of Sb, Te, Hg or Tl can be too wide as well as too narrow."], "caution": "Some of these results are doubtful; see the notes after them.", "structure": {"cell": {"a": 11.131, "b": 6.187, "c": 6.156}, "sites": [["Cd", "4a", 0.1482, 0.1068, 0], ["Sb", "4a", 0.0036, 0.7591, 0.1597], ["Sb", "4a", 0.142, 0.423, 0.3297]], "relaxed_in": "r²SCAN+rVV10", "starting_structure": "a guess, made by putting other elements into another crystal's structure, and relaxing or resizing it with learned potentials"}, "values": {"electron_frohlich_coupling": null, "electron_polaron_binding_meV": null, "electron_polaron_mass_m_e": null, "hole_frohlich_coupling": null, "hole_polaron_binding_meV": null, "hole_polaron_mass_m_e": null, "mean_longitudinal_polar_phonon_meV": null}, "ground_state": {"method": "r²SCAN+rVV10", "program": "dft", "energy_above_hull_meV_per_atom": 38, "magnetic_order": "none"}, "notes_on_the_results": {"notes": ["A polar vibration is so soft that the coupling depends on small errors in the forces. The lowest polar one lies at 32 cm⁻¹, and its kinetic energy is 70% Sb and 30% Cd. Adding (2.5 meV)² to the square of each vibration's energy changes the coupling by more than our limit of 8%.", "ε∞ is 12.05 and ε₀ is 13.4, and 1/ε∞ − 1/ε₀, as a mean over directions, is 0.00843. The longitudinal polar modes that screen most lie between 6 and 21 meV. One mean stands for them only roughly. Of all this, only ε∞ counts as a value.", "Electrons, at the zone-boundary point k = (0.5, 0.5, 0.5): the conductivity mass is 0.19, and α uses ⟨√m⟩² = 0.15, over 2 bands. Summed over the polar modes, α is 0.11, and with a mean phonon of 13 meV the length √(ħ/2mω) is 43.3 Å. The polaron is bound by 1.4 meV, and its mass is 0.19. With the band's anisotropy, the coupling is taken to add to the polaron's mass as α = 0.13 would in a round band. By direction and band, the masses run from about 0.040 to 0.53 or more, so one mass stands for them only roughly. Another valley at a point near k = (0.5, 0.16, 0.13), 0.09 eV further from the gap, is left out. None of these numbers for the electrons counts as a value, since they rest on that soft vibration.", "Holes, at a point near k = (0.5, 0.47, 0.45): the conductivity mass is 0.43, and α uses ⟨√m⟩² = 0.50. Summed over the polar modes, α is 0.19, and with a mean phonon of 13 meV the length √(ħ/2mω) is 24.0 Å. The polaron is bound by 2.6 meV, and its mass is 0.45. With the band's anisotropy, the coupling is taken to add to the polaron's mass as α = 0.23 would in a round band. By direction and band, the masses run from about 0.26 to 1.5 or more, so one mass stands for them only roughly. None of these numbers for the holes counts as a value, since they rest on that soft vibration.", "With so narrow a calculated gap, ε∞ and a light band's mass can be far off, and the polarons' values with them.", "The remaining notes are on the crystal's structure and ground state.", "Another structure of this formula, one built by analogy with a form of CdAs₂, in space group I4_122, lies 18 meV per atom below the crystal."]}, "run_times": {"this_property": ["r²SCAN+rVV10 finite-difference Γ-point phonons with their ground state (12 atoms, 75 k-points): 2.1 min on 16 vCPUs (AMD EPYC).", "r²SCAN DFPT permittivity and Born charges with their ground state (12 atoms, 75 k-points, 405-point k-mesh for the density and further k-points of its own for the field's response): 3.1 min on 16 vCPUs (AMD EPYC).", "r²SCAN+rVV10 single point with band energies, 7 runs (12 atoms, 75 k-points): from 8 s (bands at 17 k-points) to 37 s (bands at 204 k-points) on 16 vCPUs, summing to 2.1 min.", "r²SCAN+rVV10 single point with band energies (12 atoms, 75 k-points, bands at 1 k-point): 31 s on 4 vCPUs (Intel Xeon).", "Together these used 2.0 vCPU-hours."]}}